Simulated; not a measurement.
{"formula": "Y2W2O9", "space_group": "Pbcn", "property": "orbital make-up of the electronic states", "method": {"name": "r²SCAN, with Löwdin's projections of the states", "program": "our DFT code", "known_error": "In our tests on 61 crystals, our DFT code and VASP agreed within 0.05 eV on a centre and 1 point on a share nine times in ten, but another choice of orbitals often changes a share by 10 to 60% of itself, and typically moves a centre by 0.1 eV, or by 0.3 for an early metal's d and 0.7 for a metal's p."}, "notes": ["Our DFT code projects the states on free atoms' orbitals, made orthogonal by Löwdin's method, and our own script averages over energy, so counts and shares are approximate.", "A shell's centre is the mean energy of the middle 80% of its filled states, over all its element's atoms, and its marks are the means around their 10% and 90% points. Its count includes its share of the bonds, so a formally empty shell has one too.", "What a shell has below the lowest energy that is counted, as in the 2s bands of N, O and F, is left out, so its count can be short.", "Energies are from the valence-band top, and states are counted down to −12 eV. A shell may have gaps between its marks, so its centre is a mean and needn't be a level. Weight in a distant band can pull a mark far out, and the centre too.", "The shares of the highest filled and the lowest empty state are means over any states that are degenerate with them. Those within 0.3 eV can differ, since a flatter band nearby can outweigh that state.", "The rest of the states lies in shells that aren't named, such as most elements' outer s, or in no orbital, as between the atoms. Most metals' empty p shells aren't projected on, so their neighbours' counts and shares take in part of that weight.", "The d shell of Y is wide enough to take in part of the neighbours' states, so its weight in the filled states can be too high.", "These states are calculated without spin–orbit coupling, which would split W 5d.", "The remaining notes are on the crystal's structure and ground state.", "The gap in r²SCAN is typically 20 to 30% too narrow, by our tests."], "structure": {"cell": {"a": 22.969, "b": 5.318, "c": 5.535}, "sites": [["Y", "8d", 0.2017, 0.2244, 0.0472], ["W", "8d", 0.0756, 0.2546, 0.6378], ["O", "4c", 0, 0.6515, 0.25], ["O", "8d", 0.0552, 0.066, 0.3934], ["O", "8d", 0.1, 0.461, -0.0116], ["O", "8d", 0.1463, 0.1148, 0.6986], ["O", "8d", 0.2402, 0.4967, 0.3036]], "relaxed_in": "r²SCAN", "starting_structure": "a calculated one from the Materials Project"}, "values": {"filled_shells": {"Y 4d": {"electrons_per_atom": 1.2, "centre_eV": -2.36, "lower_mark_eV": -4.5, "upper_mark_eV": -0.9}, "W 5d": {"electrons_per_atom": 3.1, "centre_eV": -4.79, "lower_mark_eV": -6.3, "upper_mark_eV": -2.9}, "O 2p": {"electrons_per_atom": 4.8, "centre_eV": -2.7, "lower_mark_eV": -5.5, "upper_mark_eV": -0.9}}, "shares_within_0.3_eV_of_the_valence_band_top_percent": {"O 2p": 92, "Y 4d": 5, "the rest": 3}, "shares_within_0.3_eV_of_the_conduction_band_bottom_percent": {"W 5d": 67, "O 2p": 28, "Y 4d": 2, "the rest": 4}, "shares_of_the_highest_filled_state_percent": {"O 2p": 93, "Y 4d": 5, "the rest": 2}, "shares_of_the_lowest_empty_state_percent": {"W 5d": 69, "O 2p": 26, "Y 4d": 2, "the rest": 3}}, "ground_state": {"method": "r²SCAN", "program": "our DFT code", "energy_above_hull_meV_per_atom": 63, "magnetic_order": "none"}, "notes_on_the_results": {"notes": ["The remaining notes are on the crystal's structure and ground state.", "Another structure of this formula, one from the Materials Project in space group P-1, lies 20 meV per atom below the crystal."]}, "run_times": {"this_property": ["Our DFT code, r²SCAN single point with density of states (52 atoms, 75 k-points, 330-point k-mesh for the density of states): 3.8 min on 16 vCPUs (Intel Xeon)."]}}